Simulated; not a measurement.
{"formula": "Mg9In2Sn", "space_group": "P4/mmm", "property": "Bader charges", "method": {"name": "r²SCAN, with Bader's analysis of the density", "program": "our DFT code", "known_error": "In our tests on over 100 crystals, our DFT code's and VASP's mean charges of an element differed by 0.01 e in the median, and by about 0.3 e at most, in perchlorates, where our DFT code's match a calculation with all the electrons."}, "notes": ["A Bader charge is not an oxidation state: in a salt it's usually smaller, and in an alloy it also counts how the atoms share the space.", "Our own script averages the atoms' charges, and gives any maximum of the density on a bond between two like atoms of a non-metal or metalloid to those atoms.", "Electrons between the atoms, as in an electride, count as an atom's unless the density has a maximum there.", "The values leave out spin–orbit coupling."], "structure": {"cell": {"a": 4.464, "c": 13.385}, "sites": [["Mg", "1a", 0, 0, 0], ["Mg", "2e", 0, 0.5, 0.5], ["Mg", "2g", 0, 0, 0.334], ["Mg", "4i", 0, 0.5, 0.1687], ["In", "2h", 0.5, 0.5, 0.3346], ["Sn", "1c", 0.5, 0.5, 0]], "relaxed_in": "r²SCAN", "starting_structure": "a calculated one from the Alexandria database"}, "values": {"mean_charges_e": {"Mg": 1.15, "In": -3.49, "Sn": -3.41}, "mean_basin_volumes_Å3": {"Mg": 10.7, "In": 56.6, "Sn": 56.9}}, "ground_state": {"method": "r²SCAN", "program": "our DFT code", "energy_above_hull_meV_per_atom": 22, "magnetic_order": "none"}, "run_times": {"this_property": ["Our DFT code, r²SCAN single point with Bader charges (12 atoms, 324 k-points): 39 s on 4 vCPUs (AMD EPYC)."]}}